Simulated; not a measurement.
{"formula": "CoIrGe4", "space_group": "P4/mmm", "property": "Mössbauer parameters", "of": {"nucleus": "193Ir"}, "method": {"name": "r²SCAN", "program": "dft", "known_error": "These runs use's own PAW data, which differ from the ground state's."}, "notes": ["Spin–orbit coupling is left out, which can move the gradients at and beside Ir. In our tests it moved some heavy elements' by next to nothing, and Bi's in Bi₂Se₃ by over half.", "The line was fitted to shifts from −2.26 to +0.26 mm/s, so one outside that range may be further off.", "The remaining notes are on the crystal's structure and ground state.", "r²SCAN puts the magnetic metals Cr, Fe and Co too low in energy beside many of their compounds, so one that has been made can seem unstable, most of all where that element is among its competing phases."], "structure": {"cell": {"a": 4.035, "c": 5.871}, "sites": [["Co", "1a", 0, 0, 0], ["Ir", "1d", 0.5, 0.5, 0.5], ["Ge", "4i", 0, 0.5, 0.2322]], "relaxed_in": "r²SCAN", "starting_structure": "a calculated one from the Alexandria database"}, "values": {"sites": {"Ir": {"isomer_shift_mm_per_s": 0.36, "quadrupole_splitting_mm_per_s": -0.82, "Vzz_1e21_V_per_m2": -5.29, "asymmetry": 0, "Vzz_axis": "along c"}}}, "ground_state": {"method": "r²SCAN", "program": "dft", "energy_above_hull_meV_per_atom": 71, "magnetic_order": "none"}, "notes_on_the_results": {"notes": ["The parameters are for atoms at rest. Velocities are for the γ ray of 73 keV. The splitting has the sign of eQVzz, for the ground level's tabulated quadrupole moment Q of +751 mb (Stone, IAEA, INDC(NDS)-0833, 2021).", "By Löwdin's projections in the DFT code, Ir's d orbitals hold 8.15 electrons, and dxy + dx²−y² − (dxz + dyz)/2 − dz² is +0.10, with z along the axis of Vzz. These counts move charge from anions to cations, so they compare only between sites with like neighbours, and to about 0.03 electron. A positive imbalance makes Vzz more positive, but uneven p orbitals, which aren't counted, often outweigh it.", "The isomer shift is against Ir metal, from the density at the nucleus by a straight line that is fitted to the measured shifts of 7 sites. So few sites make the known error itself unsure, and five of them are complex ions, which we calculated in salts of our own choice.", "The remaining notes are on the crystal's structure and ground state.", "The crystal's relaxation began in space group C2/m with 6 atoms in the primitive cell, and ended within 0.03 Å of the higher symmetry of space group P4/mmm."]}, "run_times": {"this_property": ["r²SCAN single point with electric field gradients (6 atoms, 4,050 k-points): 61 s on 4 vCPUs (Intel Xeon).", "r²SCAN single point with electric field gradients on a coarser k-mesh as a check (6 atoms, 1,936 k-points): 28 s on 4 vCPUs (Intel Xeon).", "r²SCAN single point (6 atoms, 864 k-points): 18 s on 4 vCPUs (AMD EPYC).", "Together these used 7.1 vCPU-minutes."]}}